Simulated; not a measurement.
{"formula": "SrCu3Rh4O12", "space_group": "Im-3", "property": "relaxed structure and formation energy", "method": {"name": "r²SCAN+U (U = 3 eV on Cu)", "program": "dft", "known_error": "On oxides, oxysalts and halides of mono- and divalent Cu in our tests, each left out of the fit of its elements' energies, it missed measured formation enthalpies by 0.02 eV per atom on average. Its competing phases and elements may have used any of our builds. Put on one zero, their energies agreed within 0.13 meV per atom in nine of ten, but about one magnetic run in fifty ended in another state."}, "notes": ["A learned potential took the relaxation's first steps, and DFT finished it. No distortion of lower symmetry was looked for, except any that an order of spins or orbitals brings, so the crystal may be unstable against one.", "The hull is built from a list of measured and predicted phases of these elements, in the same method. Most of those were relaxed by a learned potential and then loosely by DFT, which in a few left the potential's cell as it was.", "The energies of the metals with a U, and of O₂, F₂ and Cl₂, each have a shift that is fitted to measured formation enthalpies.", "The states at the Fermi level are averaged over about 0.1 eV.", "The formation energy is relative to fcc Sr (ferromagnetic in r²SCAN, unlike the real metal; the moments lower that metal by about 8 meV per Sr atom), Cu's fitted energy, fcc Rh and O₂'s fitted energy.", "Our list of phases has no other structure of this formula, so none was compared.", "The calculation leaves out spin–orbit coupling, which is strong on Rh, and can change or remove the moments, and with them the order and any gap.", "r²SCAN+U can choose the wrong magnetic order, or give one to a crystal that really has none."], "caution": "Some of these results are doubtful; see the notes after them.", "structure": {"cell": {"a": 7.462}, "sites": [["Sr", "2a", 0, 0, 0], ["Cu", "6b", 0, 0.5, 0.5], ["Rh", "8c", 0.25, 0.25, 0.25], ["O", "24g", 0, 0.1772, 0.3097]], "relaxed_in": "r²SCAN+U (U = 3 eV on Cu)", "before_relaxation": {"source": "a calculated one from the Alexandria database", "space_group": "Im-3", "cell": {"a": 7.532}, "sites": [["Sr", "2a", 0, 0, 0], ["Cu", "6b", 0, 0.5, 0.5], ["Rh", "8c", 0.25, 0.25, 0.25], ["O", "24g", 0, 0.1688, 0.3122]]}}, "values": {"formation_energy_eV_per_atom": -1.189, "energy_above_hull_meV_per_atom": 17, "band_gap_eV": 0.0, "states_at_fermi_level_per_eV_per_atom": 0.36, "unenhanced_sommerfeld_coefficient_mJ_per_K2_per_mol_of_atoms": 0.85, "density_g_per_cm3": 7.05, "volume_Å3_per_atom": 10.39, "magnetic_order": "ferromagnetic", "kind_of_order_is_decided_in_this_method": false, "net_moment_μB_per_formula_unit": 7.0, "dimensions_of_bonding": 3, "is_polar": false, "nearest_neighbours_Å": {"Cu–O": 1.94, "Rh–O": 1.99, "Sr–O": 2.66}, "neighbours": {"Sr": "12 O at 2.66 Å [SrO₁₂ icosahedron]", "Cu": "8 O (4 at 1.94 and 4 at 2.80 Å) [CuO₄ square, angles 86 to 94°; 4 more O at 3.34 Å]", "Rh": "6 O at 1.99 Å [RhO₆ octahedron]", "O": "2 Cu at 1.94 and 2.80 Å, 2 Rh at 1.99 Å and 1 Sr at 2.66 Å"}, "shortest_distances_of_other_pairs_Å": {"Sr–Rh": 3.23, "Cu–Rh": 3.23, "Sr–Cu": 3.73, "Cu–Cu": 3.73, "Rh–Rh": 3.73}, "lowest_mixture_of_other_formulas": [{"formula": "RhO2", "space_group": "P4_2/mnm", "share_of_atoms": 0.375, "formation_energy_eV_per_atom": -1.055, "structure_is_from": "the Materials Project"}, {"formula": "Sr2Rh3O8", "space_group": "C2/m", "share_of_atoms": 0.325, "formation_energy_eV_per_atom": -1.743, "structure_is_from": "Alexandria"}, {"formula": "CuO", "space_group": "C2/c", "share_of_atoms": 0.3, "formation_energy_eV_per_atom": -0.813, "structure_is_from": "the Materials Project"}], "energy_above_that_mixture_meV_per_atom": 17}, "notes_on_the_results": {"notes": ["Through its 12 O, Sr shares faces with 8 Rh, edges with 6 Cu, and corners with 12 Cu. Through its 8 O, Cu shares edges with 2 Sr, 4 Cu and 8 Rh, and corners with 4 Sr. Through its 6 O, Rh shares faces with 2 Sr, edges with 6 Cu, and corners with 6 Rh (Rh–O–Rh 139°).", "The relaxed crystal is itself among the listed phases, one from Alexandria.", "The magnetic order is undecided, since the lowest states are too close to rank with confidence.", "The Rh ions lie on a symmetry axis and, by a rough count from the net moment, may have their d level partly filled, and no run started from a Jahn–Teller distortion that alternates from ion to ion. So r²SCAN+U could have missed a gap that needs such a distortion, or an order of the orbitals or charges.", "Occupations of the d shells' natural orbitals, out of 1 for each spin, with U = 3 eV on Cu: Cu, majority 1.00, 0.99 × 3, 0.98 and minority 0.99 × 3, 0.98, 0.40.", "The electrons with a U may settle in several states, and this is the lowest that a search found in this cell.", "The crystal comes out as a metal with its U, which suits insulators: a U favours moments, and an order of charges or orbitals that would open a gap can be missed."]}, "run_times": {"relaxation_and_ground_state": ["The learned potential PET-MAD, first guess at the structure, which DFT may not use (20 atoms): 15 s on 4 vCPUs (AMD EPYC).", "r²SCAN+U single point, 9 runs (20 atoms): from 8 s (5×5×5 k-mesh, light settings) to 20 s (128 k-points, spin-polarised, light settings) on 4 vCPUs (Intel Xeon), summing to 2.3 min.", "r²SCAN+U single point, 9 runs (spin-polarised): from 10 s (20 atoms, 5×5×5 k-mesh, light settings) to 57 s (40 atoms, 54 k-points, light settings) on 16 vCPUs, summing to 4.3 min.", "r²SCAN+U search for the lowest filling of the orbitals, 2 runs (20 atoms, 3×3×3 k-mesh, spin-polarised, light settings): 16 to 46 s each on 4 vCPUs (Intel Xeon).", "r²SCAN+U relaxation, 5 runs (20 atoms): from 15 s (6×6×6 k-mesh, 5 steps) to 45 s (6×6×6 k-mesh, spin-polarised, 5 steps) on 16 vCPUs, summing to 2.7 min.", "r²SCAN+U single point, 2 runs (20 atoms, 5×5×5 k-mesh, spin-polarised, light settings): 2.2 to 2.4 min each on 16 vCPUs.", "r²SCAN+U single point with band energies, 3 runs (20 atoms, 8×8×8 k-mesh, spin-polarised): from 17 s (bands at 19 k-points) to 35 s (bands at 64 k-points) on 16 vCPUs (Intel Xeon), summing to 81 s.", "Together these used 3.6 vCPU-hours."]}}